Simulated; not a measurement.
{"formula": "La3AuGa2", "space_group": "P4/mmm", "property": "plasma frequency and Fermi velocity", "method": {"name": "r²SCAN", "program": "The DFT code and BoltzTraP2 26.3.1", "known_error": "In our tests on 28 metals, its plasma frequencies missed the measured ones by 13% in the median and were mostly too high, most of all in the magnets Fe and FeSn, at 1.7 and 2.6 times the measured."}, "notes": ["BoltzTraP2 interpolated the bands from 330 irreducible k-points. The sums over the Fermi surface are at 300 K, without spin–orbit coupling. The plasma frequency is Drude's, unscreened. All electrons are taken to have one mean free path λ, which isn't calculated. Correlations that make electrons heavier are left out."], "values": {"plasma_frequency_eV": 3.6, "rms_fermi_velocity_1e5_m_per_s": 3.5, "resistivity_times_mean_free_path_1e-16_ohm_m2": 18.2, "lowest_plasma_frequency_eV": 3.49, "highest_plasma_frequency_eV": 3.66, "resistivity_times_mean_free_path_along_best_axis_1e-16_ohm_m2": 18.0, "resistivity_times_mean_free_path_along_worst_axis_1e-16_ohm_m2": 18.5}, "structure": {"cell": {"a": 3.711, "c": 11.704}, "sites": [["La", "1a", 0, 0, 0], ["La", "2g", 0, 0, 0.3331], ["Au", "1d", 0.5, 0.5, 0.5], ["Ga", "2h", 0.5, 0.5, 0.1698]], "relaxed_in": "r²SCAN", "starting_structure": "a calculated one from the Alexandria database"}, "ground_state": {"method": "r²SCAN", "program": "dft", "energy_above_hull_meV_per_atom": 78, "magnetic_order": "none"}, "notes_on_the_results": {"notes": ["The plasma frequency is 3.66 eV in the ab plane and 3.49 along c, with a root mean square of 3.60. On their own k-mesh, these sums have 1.09 states per eV and atom at the Fermi level.", "The resistivity times λ is 18.0 × 10⁻¹⁶ Ω m² in the ab plane and 18.5 along c, with a harmonic mean of 18.2."]}, "run_times": {"this_property": ["r²SCAN single point with band energies, 2 runs (6 atoms, 288 k-points): 15 s (bands at 60 k-points) and 15 s (bands at 140 k-points) on 4 vCPUs (AMD EPYC).", "r²SCAN single point with band energies, 3 runs (6 atoms, 288 k-points): from 12 s (bands at 330 k-points) to 13 s (bands at 320 k-points) on 16 vCPUs (AMD EPYC), summing to 38 s.", "BoltzTraP2, band interpolation and Boltzmann transport, 3 runs (6 atoms, 7 bands): from 5 s (140 irreducible k-points) to 6 s (60 irreducible k-points) on 4 vCPUs (AMD EPYC), summing to 16 s.", "Together these used 13 vCPU-minutes."]}}